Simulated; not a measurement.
{"series": "Interstitial Li at the dislocations of Si", "what_changes": "the dislocation", "about": "These values are gathered from the members' own records, and the series may have further members that aren't given here. A pair of members is compared in the methods that have both. The methods disagree on it if two put it in opposite orders, each by more than any stated margin, and it's otherwise too close to tell if one is within that margin. Signs are counted likewise. A percentage is null where the mean size is within the margin. Agreement between methods doesn't show that they're right.", "quantities": [{"quantity": "the binding energy at the best place found, with the Fermi level at mid-gap unless a note says otherwise, in eV (positive for attraction)", "methods_and_checks": ["Plane-wave PAW DFT, on periodic arrays of dislocations 1 to 4 nm apart. r²SCAN relaxed the structures, and the other methods are single points. This kind of calculation missed its small check against measurements. In Si, r²SCAN binds neutral O 44% and neutral B 90% more strongly than measured, and neutral Au 53% more weakly, though measurements average over sites. A weaker check of sites, mostly against images of nitride alloys, passed with 9 of 10: in eight cases in GaN, AlN and diamond (four from one experiment) r²SCAN puts the solute on the observed side of the core, as its size alone would, and in GaN it picks the dislocation that gathers more Al, but not the one that gathers more Mg. Binding energies in other hosts, and the charge levels, are unchecked."], "members": [{"member": "30° Shockley partial", "note": "Its charge is +1 at the core and +1 in the perfect crystal.", "r²SCAN": 0.48, "HSE06": 0.44, "dielectric-dependent r²SCAN hybrid": 0.48}, {"member": "90° Shockley partial (double period)", "note": "Its charge is +1 at the core and +1 in the perfect crystal.", "r²SCAN": 0.33, "HSE06": 0.3, "dielectric-dependent r²SCAN hybrid": 0.32}, {"member": "90° Shockley partial (single period)", "note": "Its charge is +1 at the core and +1 in the perfect crystal. Its record lists doubts.", "r²SCAN": 0.32, "HSE06": 0.3, "dielectric-dependent r²SCAN hybrid": 0.32}, {"member": "Frank partial of interstitial type", "note": "Its charge is +1 at the core and +1 in the perfect crystal.", "r²SCAN": 0.3, "HSE06": 0.29, "dielectric-dependent r²SCAN hybrid": 0.3}, {"member": "Frank partial of vacancy type", "note": "Its charge is +1 at the core and +1 in the perfect crystal.", "r²SCAN": 0.25, "HSE06": 0.24, "dielectric-dependent r²SCAN hybrid": 0.24}, {"member": "perfect 60° dislocation (glide set)", "note": "Its charge is +1 at the core and +1 in the perfect crystal. In r²SCAN the clean cell would itself take up charge at that Fermi level, so the neutral line isn't the true reference there.", "r²SCAN": 0.53, "HSE06": 0.47, "dielectric-dependent r²SCAN hybrid": 0.52}, {"member": "Lomer edge dislocation", "note": "Its charge is +1 at the core and +1 in the perfect crystal. Its record lists doubts.", "r²SCAN": 0.41, "HSE06": 0.37, "dielectric-dependent r²SCAN hybrid": 0.41}, {"member": "perfect screw dislocation (glide set)", "note": "Its charge is +1 at the core and +1 in the perfect crystal. Its record lists doubts.", "r²SCAN": 0.49, "HSE06": 0.46, "dielectric-dependent r²SCAN hybrid": 0.48}], "agreement": {"margin": 0.03, "all methods": {"on_each_member's_sign": {"agree": 8, "disagree": 0}, "on_each_pair's_order": {"agree": 22, "disagree": 0, "too_close_to_tell": 6}}, "HSE06 against r²SCAN": {"on_each_member's_sign": {"agree": 8, "disagree": 0}, "on_each_pair's_order": {"agree": 22, "disagree": 0, "too_close_to_tell": 6}, "mean_difference": -0.03, "mean_absolute_difference_as_percent_of_the_mean_size": 7.7, "mean_absolute_difference_in_changes_between_members_as_percent_of_their_mean_size": 16.1}, "dielectric-dependent r²SCAN hybrid against r²SCAN": {"on_each_member's_sign": {"agree": 8, "disagree": 0}, "on_each_pair's_order": {"agree": 24, "disagree": 0, "too_close_to_tell": 4}, "mean_difference": -0.005, "mean_absolute_difference_as_percent_of_the_mean_size": 1.3, "mean_absolute_difference_in_changes_between_members_as_percent_of_their_mean_size": 4.6}}}]}